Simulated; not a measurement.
{"material": "amorphous SiO₂/largely crystalline HfO₂ with an oxide layer of Zr", "family": "dipole layers between amorphous silica and largely crystalline hafnia", "design": {"dopant": "Zr", "codopant": null, "share": 50}, "added_cations_1e14_per_cm2": {"Zr": 7.26}, "method": "Learned potentials made this structure. NEP89 quenched the two films, and PET-MAD relaxed them, and then, with every mass set to 25 u, melted the middle of the stack at 5000 K, held it at 3200 K for 4.5 ps, cooled it to 1400 K in 9 ps and then to 100 K, and relaxed it. r²SCAN at 500 eV (PAW, Γ point, dipole correction) then relaxed it for up to 12 steps, towards 0.12 eV/Å. Atoms tagged 0 stayed where the potentials put them, and those tagged 2 moved as one body. The undoped stacks' and crystalline oxides' values were calculated beforehand in the DFT code, with the same PAW files. A threshold shift is the vacuum step of a blank, which is the same stack with a layer of HfO₂, less this stack's.", "check_against_measurements": "This method missed its check: for six elements, differences between mean shifts were 0.32 V off, where 0.25 was allowed and predicting no change gives 0.44. That supports a large change's direction, and not its size. The other quantities are unchecked. No measured shift was compared for Zr.", "limits": "There is no silicon channel, gate metal or fixed charge, and the layer was put at the interface by hand. The potentials have no explicit long-range electrostatics. PET-MAD's energies favour large dipoles more than r²SCAN's do, so it probably exaggerates differences between layers. The slab's free faces can set its gap. The melt's height is fixed by an assumed volume for each oxide, which the added thickness mostly repeats.", "note": "This is one small glass. Its step scatters from glass to glass by 0.6 to 1.2 V, depending on the layer, so only the mean of many is a prediction. A state's shares are as the DFT code divides it among the atoms, and another division would give other shares.", "zero_of_the_shifts": "The blank only adds HfO₂ to HfO₂, which should shift nothing, yet its vacuum step lies 0.26 ± 0.05 V from that of the stack with no layer, for an unknown cause. So the zero of these shifts is unsure by about that much, and those from the blank were mostly more negative than the measured ones. This layer's mean shift is negative from the blank and positive from the stack with no layer, so the calculation doesn't show which way it moves a threshold.", "threshold_shift_of_all_cells_V": {"mean": -0.075, "standard_error": 0.065, "cells": 125, "mean_from_the_stack_with_no_layer": 0.199}, "r2SCAN": {"vacuum_step_hafnia_less_silica_eV": -1.71, "slab_gap_eV": 4.012, "highest_filled_state_shares": {"O": 0.95, "Si": 0.0, "Hf": 0.02, "Zr": 0.03}, "lowest_empty_state_shares": {"O": 0.35, "Si": 0.0, "Hf": 0.24, "Zr": 0.4}, "threshold_shift_V": 0.126, "largest_force_left_eV_per_angstrom": 0.115, "dopants": {"Zr": {"effective_coordination_number": 5.56, "oxygen_bond_angstrom": 2.097, "share_of_its_oxygens_on_Si": 0.29, "share_of_its_oxygens_on_Hf": 0.65}}, "Si_O_Si_bridges": 43, "oxygens_on_one_Si": 11, "O_O_bonds": 0}, "structure_from_the_learned_potentials": {"cell_angstrom": [10.5, 10.5, 29.0], "elements": "O O Si O O O O Si O O O Si O O O Si O Si Si O O O O O O O Si O Si Si O O O Si O O Si O Si O Si O O O O Si O O Si O Si O O O O Si O O Si O O Si Si O O Si Si O Si Si O O O Hf O Hf O Hf Hf Hf Hf Hf O O O O O Hf O O O O O O O Hf O Hf O Hf O Hf O O Hf O Hf O Hf O O O Hf O O O O Hf O O O O O Hf O Hf Hf O O O Hf O Hf O O O O Hf O Hf O O O O O Zr O O O Zr O Zr O Zr O O O Zr O O O O Zr O O O Zr Zr", "tags": "011101100111100111110100110110010101000001100110000011000111101100001101111222121222221211121211222122211122121111222122121211211211111122222121111111111111111111111111", "positions_angstrom": [[8.967, 6.445, 8.24], [0.226, 0.274, 10.493], [2.292, 2.786, 11.542], [4.926, 6.897, 9.693], [9.405, 0.626, 8.126], [7.896, 7.936, 13.201], [9.245, 4.76, 10.411], [9.169, 3.607, 6.371], [5.308, 5.463, 5.413], [3.854, 5.614, 18.166], [6.31, 1.786, 10.847], [9.016, 7.725, 11.981], [9.91, 8.998, 15.589], [7.286, 8.563, 8.004], [1.901, 3.538, 7.653], [0.533, 10.458, 12.09], [8.131, 0.043, 10.246], [2.042, 4.364, 9.027], [9.548, 10.318, 9.496], [2.884, 9.52, 9.809], [4.008, 9.13, 7.493], [3.638, 4.697, 9.177], [6.119, 5.39, 7.845], [0.86, 5.498, 8.914], [4.34, 0.22, 11.636], [6.737, 4.262, 15.181], [3.455, 10.267, 8.488], [9.92, 6.519, 12.567], [3.29, 9.519, 11.392], [6.698, 5.622, 6.293], [3.082, 10.198, 5.331], [10.339, 0.433, 13.557], [2.336, 0.606, 7.665], [7.703, 1.117, 11.38], [7.866, 4.524, 5.946], [8.808, 2.339, 11.401], [9.377, 0.523, 6.5], [7.292, 7.122, 5.938], [1.704, 3.716, 6.051], [3.676, 7.601, 5.198], [1.979, 0.696, 6.07], [1.932, 9.613, 12.249], [6.042, 6.324, 11.894], [3.804, 6.419, 7.377], [4.608, 0.813, 9.011], [3.215, 5.249, 13.116], [3.772, 2.522, 10.947], [8.884, 2.026, 6.047], [8.414, 7.812, 8.915], [9.402, 3.874, 7.956], [4.685, 5.792, 8.568], [0.396, 0.261, 5.922], [1.547, 3.526, 10.323], [1.352, 1.65, 12.202], [2.661, 4.949, 5.488], [9.754, 5.168, 8.861], [0.123, 4.007, 5.689], [10.282, 3.988, 12.914], [7.377, 3.124, 14.108], [3.372, 5.938, 11.676], [8.235, 7.524, 10.541], [7.172, 8.71, 6.37], [9.068, 3.896, 11.787], [2.568, 3.749, 12.862], [8.358, 9.813, 6.001], [4.127, 9.036, 5.876], [3.829, 6.07, 5.794], [2.122, 2.226, 5.494], [4.671, 6.857, 11.283], [4.802, 1.335, 10.565], [5.762, 9.239, 5.704], [9.715, 8.791, 8.983], [7.322, 4.428, 20.224], [0.351, 3.114, 17.502], [3.602, 9.951, 19.991], [3.816, 9.475, 22.268], [0.314, 5.594, 23.748], [2.063, 1.639, 23.371], [2.242, 5.639, 19.652], [7.311, 4.231, 22.278], [5.512, 5.595, 19.65], [2.064, 6.891, 23.376], [9.054, 5.642, 21.796], [7.316, 8.039, 23.803], [9.052, 0.391, 21.785], [0.314, 8.037, 23.798], [3.816, 4.322, 20.171], [0.313, 4.228, 22.273], [9.249, 7.042, 18.243], [2.505, 1.889, 14.595], [10.488, 1.775, 19.141], [5.566, 8.361, 21.987], [2.266, 2.028, 18.09], [2.062, 5.64, 21.792], [7.155, 6.831, 19.671], [8.589, 9.701, 14.139], [7.311, 2.786, 23.8], [7.313, 9.477, 22.268], [9.06, 3.115, 21.984], [8.941, 5.482, 19.666], [9.063, 8.361, 21.984], [0.312, 9.476, 22.269], [7.308, 0.344, 23.742], [1.766, 4.528, 17.896], [3.472, 8.38, 18.612], [0.343, 9.846, 20.174], [9.059, 1.641, 23.37], [5.562, 3.115, 21.986], [0.111, 8.352, 17.274], [5.565, 5.643, 21.794], [1.692, 7.287, 18.585], [6.005, 4.422, 17.961], [2.616, 5.98, 16.438], [8.72, 2.419, 14.599], [3.815, 0.341, 23.741], [2.065, 3.112, 21.981], [0.314, 2.784, 23.793], [9.008, 0.468, 19.642], [5.561, 0.392, 21.782], [3.814, 8.036, 23.798], [6.704, 7.088, 16.974], [2.064, 8.362, 21.984], [5.488, 9.305, 18.149], [5.565, 6.89, 23.381], [7.352, 9.544, 20.155], [1.795, 0.573, 19.585], [5.561, 1.637, 23.371], [7.352, 1.399, 19.167], [4.594, 1.95, 19.203], [0.305, 0.344, 23.741], [5.679, 0.444, 19.613], [3.847, 10.004, 15.54], [10.463, 5.729, 14.385], [3.63, 4.306, 15.983], [3.987, 7.112, 20.047], [0.325, 4.805, 20.121], [7.31, 5.594, 23.758], [9.062, 6.892, 23.38], [3.81, 2.784, 23.8], [3.814, 4.228, 22.275], [2.06, 0.389, 21.788], [2.233, 5.939, 14.217], [3.813, 5.594, 23.75], [3.657, 7.684, 16.712], [7.653, 0.375, 12.789], [5.367, 8.775, 15.847], [7.1, 9.656, 15.466], [7.726, 4.192, 12.803], [0.529, 1.574, 16.198], [7.537, 5.23, 16.783], [5.42, 7.334, 14.517], [0.352, 2.338, 14.209], [8.588, 5.942, 15.073], [6.673, 6.127, 13.726], [4.204, 8.282, 11.825], [9.099, 9.623, 18.126], [9.856, 9.106, 12.174], [4.288, 2.947, 14.608], [0.388, 4.044, 15.522], [9.076, 4.308, 17.893], [6.028, 2.277, 13.861], [4.684, 4.843, 13.672], [2.626, 0.836, 16.301], [0.727, 6.742, 16.1], [4.372, 1.993, 16.451], [1.864, 9.821, 17.87], [7.501, 8.337, 18.402], [4.017, 3.431, 17.941]]}, "structure_after_r2SCAN": {"cell_angstrom": [10.5, 10.5, 29.0], "elements": "O O Si O O O O Si O O O Si O O O Si O Si Si O O O O O O O Si O Si Si O O O Si O O Si O Si O Si O O O O Si O O Si O Si O O O O Si O O Si O O Si Si O O Si Si O Si Si O O O Hf O Hf O Hf Hf Hf Hf Hf O O O O O Hf O O O O O O O Hf O Hf O Hf O Hf O O Hf O Hf O Hf O O O Hf O O O O Hf O O O O O Hf O Hf Hf O O O Hf O Hf O O O O Hf O Hf O O O O O Zr O O O Zr O Zr O Zr O O O Zr O O O O Zr O O O Zr Zr", "tags": "011101100111100111110100110110010101000001100110000011000111101100001101111222121222221211121211222122211122121111222122121211211211111122222121111111111111111111111111", "positions_angstrom": [[8.967, 6.445, 8.24], [0.24, 0.272, 10.457], [2.287, 2.789, 11.481], [4.908, 6.977, 9.613], [9.405, 0.626, 8.126], [7.892, 7.94, 13.148], [9.212, 4.766, 10.38], [9.169, 3.607, 6.371], [5.308, 5.463, 5.413], [3.871, 5.758, 17.932], [6.313, 1.782, 10.81], [9.013, 7.75, 11.933], [9.999, 9.006, 15.396], [7.286, 8.563, 8.004], [1.901, 3.538, 7.653], [0.529, 10.462, 12.05], [8.134, 0.013, 10.237], [2.043, 4.374, 9.01], [9.55, 10.308, 9.481], [2.87, 9.541, 9.812], [4.008, 9.13, 7.493], [3.638, 4.705, 9.183], [6.119, 5.39, 7.845], [0.86, 5.498, 8.914], [4.305, 0.267, 11.646], [6.656, 4.274, 15.038], [3.455, 10.267, 8.488], [9.948, 6.558, 12.474], [3.28, 9.547, 11.39], [6.698, 5.622, 6.293], [3.082, 10.198, 5.331], [10.299, 0.467, 13.48], [2.336, 0.606, 7.665], [7.691, 1.101, 11.347], [7.866, 4.524, 5.946], [8.806, 2.313, 11.361], [9.377, 0.523, 6.5], [7.292, 7.122, 5.938], [1.704, 3.716, 6.051], [3.676, 7.601, 5.198], [1.979, 0.696, 6.07], [1.921, 9.614, 12.251], [6.041, 6.335, 11.768], [3.804, 6.419, 7.377], [4.608, 0.813, 9.011], [3.197, 5.301, 12.977], [3.777, 2.548, 10.909], [8.884, 2.026, 6.047], [8.414, 7.812, 8.915], [9.402, 3.874, 7.956], [4.685, 5.792, 8.568], [0.396, 0.261, 5.922], [1.525, 3.506, 10.272], [1.353, 1.657, 12.144], [2.661, 4.949, 5.488], [9.754, 5.168, 8.861], [0.123, 4.007, 5.689], [10.259, 4.005, 12.826], [7.34, 3.142, 13.995], [3.351, 6.009, 11.554], [8.202, 7.542, 10.525], [7.172, 8.71, 6.37], [9.041, 3.878, 11.722], [2.546, 3.803, 12.76], [8.358, 9.813, 6.001], [4.127, 9.036, 5.876], [3.829, 6.07, 5.794], [2.122, 2.226, 5.494], [4.67, 6.917, 11.198], [4.799, 1.347, 10.551], [5.762, 9.239, 5.704], [9.724, 8.779, 8.982], [7.318, 4.552, 19.972], [0.362, 3.201, 17.336], [3.6, 10.008, 19.787], [3.807, 9.578, 22.012], [0.305, 5.697, 23.492], [2.054, 1.742, 23.115], [2.237, 5.743, 19.425], [7.302, 4.334, 22.022], [5.509, 5.718, 19.406], [2.055, 6.994, 23.12], [9.045, 5.744, 21.54], [7.307, 8.142, 23.546], [9.043, 0.494, 21.528], [0.305, 8.14, 23.542], [3.805, 4.412, 19.917], [0.304, 4.331, 22.017], [9.244, 7.152, 18.018], [2.485, 1.947, 14.45], [10.482, 1.858, 18.964], [5.558, 8.464, 21.731], [2.243, 2.127, 17.902], [2.054, 5.743, 21.536], [7.131, 6.945, 19.371], [8.588, 9.694, 14.088], [7.302, 2.889, 23.544], [7.304, 9.58, 22.012], [9.051, 3.218, 21.728], [8.933, 5.604, 19.426], [9.054, 8.464, 21.728], [0.304, 9.579, 22.013], [7.299, 0.447, 23.486], [1.792, 4.618, 17.71], [3.478, 8.465, 18.407], [0.337, 9.92, 19.923], [9.05, 1.743, 23.114], [5.553, 3.217, 21.73], [0.145, 8.419, 17.118], [5.556, 5.746, 21.538], [1.683, 7.394, 18.391], [5.951, 4.436, 17.776], [2.621, 6.054, 16.228], [8.682, 2.469, 14.521], [3.806, 0.444, 23.485], [2.056, 3.214, 21.725], [0.305, 2.887, 23.537], [8.989, 0.539, 19.383], [5.552, 0.494, 21.526], [3.805, 8.139, 23.542], [6.653, 7.063, 16.753], [2.055, 8.464, 21.728], [5.447, 9.365, 17.914], [5.556, 6.993, 23.124], [7.358, 9.614, 19.877], [1.79, 0.669, 19.367], [5.553, 1.74, 23.115], [7.337, 1.482, 18.914], [4.54, 1.989, 18.998], [0.297, 0.446, 23.484], [5.674, 0.521, 19.362], [3.875, 10.12, 15.3], [10.44, 5.765, 14.277], [3.592, 4.355, 15.802], [3.957, 7.193, 19.847], [0.314, 4.908, 19.884], [7.302, 5.697, 23.502], [9.054, 6.994, 23.124], [3.802, 2.886, 23.544], [3.805, 4.331, 22.019], [2.052, 0.492, 21.532], [2.219, 6.006, 14.064], [3.805, 5.696, 23.494], [3.612, 7.798, 16.476], [7.612, 0.37, 12.762], [5.304, 8.818, 15.626], [7.186, 9.558, 15.535], [7.692, 4.197, 12.692], [0.511, 1.613, 16.069], [7.491, 5.224, 16.621], [5.359, 7.392, 14.298], [0.329, 2.363, 14.105], [8.556, 5.907, 14.92], [6.629, 6.143, 13.603], [4.232, 8.327, 11.793], [9.114, 9.719, 17.862], [9.843, 9.13, 12.13], [4.27, 2.994, 14.44], [0.403, 4.08, 15.394], [9.078, 4.39, 17.703], [6.002, 2.293, 13.711], [4.668, 4.89, 13.521], [2.633, 0.899, 16.131], [0.712, 6.768, 15.963], [4.368, 2.06, 16.28], [1.9, 9.909, 17.664], [7.491, 8.444, 18.057], [3.995, 3.524, 17.757]]}, "run_times": ["melt and quench of 2 cells with the learned potential PET-MAD, 64 runs (168 atoms): 2,068 to 5,684 s each on 4 vCPUs (AMD EPYC, Intel Xeon).", "r²SCAN relaxation, 127 runs (168 atoms): 86 to 1,013 s each on 16 vCPUs (AMD EPYC, Intel Xeon).", "HSE06 single point, 4 runs (168 atoms): 453 to 601 s each on 16 vCPUs (AMD EPYC)."]}